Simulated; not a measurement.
{"formula": "Ag3Cr(PO4)2", "space_group": "C2/m", "property": "band gap", "method": {"name": "HSE06, without phonons or spin–orbit coupling", "program": "dft", "known_error": "In our tests on 44 magnetic insulators of 3d metals, HSE06 missed the measured gap, mostly an edge of absorption, by 0.7 eV on average, and was usually too wide."}, "notes": ["Whether the gap is direct is judged in the zone of the magnetic cell, which is twice as large as the crystal's primitive cell and folds its bands.", "Excitations within a partly filled d shell can absorb light far below this gap.", "The remaining notes are on the crystal's structure and ground state.", "r²SCAN+U can choose the wrong magnetic order, or give one to a crystal that really has none."], "values": {"band_gap_eV": 3.35, "gap_type": "indirect", "least_direct_gap_eV": 3.42, "sizes_of_the_largest_moments_within_atomic_spheres_μB": {"Cr": 2.46}}, "structure": {"cell": {"a": 8.503, "b": 5.314, "c": 7.382, "beta": 95.52}, "sites": [["Ag", "2a", 0, 0, 0], ["Ag", "4i", 0.3463, 0, 0.8354], ["Cr", "2c", 0, 0, 0.5], ["P", "4i", 0.3355, 0, 0.3034], ["O", "4i", 0.2239, 0, 0.4514], ["O", "4i", 0.2454, 0, 0.1117], ["O", "8j", 0.0549, 0.265, 0.6864]], "relaxed_in": "r²SCAN+U (U = 1 eV on Cr)", "starting_structure": "a guess, made by putting other elements into another crystal's structure, and relaxing or resizing it with learned potentials"}, "ground_state": {"method": "r²SCAN+U", "program": "dft", "energy_above_hull_meV_per_atom": 3, "band_gap_eV": 2.15, "magnetic_order": "antiferromagnetic"}, "run_times": {"this_property": ["HSE06 single point with band energies (28 atoms, 24 k-points, bands at 5 k-points, spin-polarised): 1.9 min on 16 vCPUs (AMD EPYC)."]}}